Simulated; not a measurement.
{"formula": "Mn4GaSnC2", "space_group": "P-6m2", "property": "magnetic ground state among collinear orders", "method": {"name": "r²SCAN", "program": "dft", "known_error": "On metals of V to Ni other than oxides and halides in our tests, it told rightly whether a magnet has a net moment or is an antiferromagnet in 82 of 96, made strong magnets' net moments 14% too large on average, and gave moments to 13 of 22 that have no magnetic order. Its competing phases and elements may have used any of our builds. Put on one zero, their energies agreed within 0.13 meV per atom in nine of ten, but about one magnetic run in fifty ended in another state."}, "notes": ["The moments are spins alone, and a site's is that within a sphere whose radius is about 0.4 of its atom's shortest bond.", "A label such as Mn1 counts that element's sites, in the structure's order.", "The values with spin–orbit coupling rest on a further run, with no atom moved and the spins started along c. All the others leave it out.", "r²SCAN puts grey tin, the reference for Sn, about 0.1 eV per atom too far below white tin, the metal (against the real difference in Mehl et al., arXiv:2010.07168). So a metal's formation energy can be about 0.1 eV too high for each Sn atom, as our fit to measured intermetallics also finds, with a wide scatter. That changes its energy above the hull only where elemental Sn is a competing phase.", "Plain r²SCAN's moments in the antiferromagnetic metals that we tested were about right where the measured ones are large, but 1 to 2 μB too high where those are about 2 μB or less. Plain r²SCAN also gives moments, small or large, to many metals that have no magnetic order."], "caution": "Some of these results are doubtful; see the notes after them.", "values": {"magnetic_order": "antiferromagnetic", "kind_of_order_is_decided_in_this_method": true, "net_moment_μB_per_formula_unit": 0.0, "site_moments_μB": {"Mn1": [2.55, -2.55], "Mn2": [2.42, -2.42], "C": [0.3, -0.3]}, "with_spin_orbit": {"sizes_of_spin_moments_μB": {"Mn": {"from": 2.42, "to": 2.55}, "C": 0.3}}, "without_it_on_the_same_k_points": {"sizes_of_spin_moments_μB": {"Mn": {"from": 2.42, "to": 2.55}, "C": 0.3}}, "list_of_orders": [{"order": "the ground state's order (spins opposed in none of the Mn1–Mn2 pairs at 2.66 Å, all of the Mn2–Mn2 pairs at 4.04 Å and none of the Mn1–Mn1 pairs at 4.66 Å)", "energy_meV_per_magnetic_atom": -13.3}, {"order": "parallel spins", "energy_meV_per_magnetic_atom": 0}, {"order": "spins opposed in half of the Mn1–Mn2 pairs at 2.66 Å, all of the Mn2–Mn2 pairs at 4.04 Å and none of the Mn1–Mn1 pairs at 4.66 Å", "energy_meV_per_magnetic_atom": 8.1}, {"order": "spins opposed in all of the Mn1–Mn2 pairs at 2.66 Å, all of the Mn2–Mn2 pairs at 4.04 Å and all of the Mn1–Mn1 pairs at 4.66 Å", "energy_meV_per_magnetic_atom": 23}]}, "structure": {"cell": {"a": 3.002, "c": 12.739}, "sites": [["Mn", "2g", 0, 0, 0.3166], ["Mn", "2h", "1/3", "2/3", 0.1592], ["Ga", "1a", 0, 0, 0], ["Sn", "1d", "1/3", "2/3", 0.5], ["C", "2i", "2/3", "1/3", 0.2378]], "relaxed_in": "r²SCAN", "starting_structure": "a calculated one from the Open Quantum Materials Database"}, "ground_state": {"method": "r²SCAN", "program": "dft", "energy_above_hull_meV_per_atom": 94}, "notes_on_the_results": {"notes": ["By their coarse meshes of k-points, the list's energies can be several meV off.", "Spins are parallel out to 4.00 Å, and opposed in all of the Mn2–Mn2 pairs at 4.06 Å and in none of the Mn1–Mn1 pairs at 4.67 Å.", "This is the lowest state found from 24 collinear starts. The list's distances and energies, per Mn, are from rougher runs with fewer k-points, on the structure relaxed from parallel spins. With the two compared states relaxed and with the full k-points, this state lies 13.5 meV per Mn below parallel spins. The list leaves out further states, from +20 up."]}}